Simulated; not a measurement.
{"formula": "Y3InS6", "space_group": "Cmc2_1", "property": "band gap under pressure", "method": {"name": "r²SCAN, from cells of slightly less and more volume with the shape and atoms relaxed, at 0 K", "program": "dft", "known_error": "In our tests of r²SCAN on nine mostly stiff crystals without moments, the gap's dE/d ln V was on average 1.0 eV from the measured one and its dE/dP 7 meV per GPa, though a soft crystal's error per GPa can be many times that."}, "notes": ["The remaining notes are on the crystal's structure and ground state.", "The gap in r²SCAN is typically 20 to 30% too narrow, by our tests."], "values": {"gap_slope_with_pressure_meV_per_GPa": -24.1, "gap_slope_with_log_volume_eV": 1.61, "least_direct_gap_slope_with_log_volume_eV": 2.17, "hydrostatic_bulk_modulus_GPa": 66.8}, "structure": {"cell": {"a": 10.72, "b": 13.388, "c": 6.594}, "sites": [["Y", "4a", 0, 0.096, 0], ["Y", "8b", 0.1865, 0.4009, 0.0863], ["In", "4a", 0, 0.2986, 0.6129], ["S", "4a", 0, 0.2806, 0.2464], ["S", "4a", 0, 0.466, 0.7821], ["S", "8b", 0.1627, 0.031, 0.2912], ["S", "8b", 0.1719, 0.2279, 0.8167]], "relaxed_in": "r²SCAN", "starting_structure": "a calculated one from the Alexandria database"}, "ground_state": {"method": "r²SCAN", "program": "dft", "energy_above_hull_meV_per_atom": 13, "band_gap_eV": 2.43, "magnetic_order": "none"}, "notes_on_the_results": {"notes": ["With 2% less and more volume (steps of 0.02 in ln V), and the shape and atoms relaxed, the pressure changes by +1.39 and −1.28 GPa, which is a bulk modulus of 66.8 GPa. Each 1% of volume changes a by 0.30%, b by 0.43% and c by 0.27%.", "The r²SCAN gap changes by −33 meV when squeezed and by +31 meV when stretched, so dE/d ln V is 1.61 eV and dE/dP is −24.1 meV per GPa.", "The least direct gap changes by −45 meV when squeezed and by +42 meV when stretched, so its dE/d ln V is 2.17 eV and its dE/dP is −32.5 meV per GPa."]}, "run_times": {"this_property": ["r²SCAN relaxation in a fixed cell, 6 runs (20 atoms, 90 k-points): from 14 s (3 steps) to 63 s (5 steps) on 16 vCPUs, summing to 2.9 min.", "r²SCAN single point with band energies, 3 runs (20 atoms, 24 k-points, bands at 27 k-points): 15 to 19 s each on 16 vCPUs (Intel Xeon), summing to 49 s.", "Together these used 59 vCPU-minutes."]}}